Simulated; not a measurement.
{"formula": "Nb2F5", "space_group": "Im-3m", "property": "effective masses", "method": {"name": "r²SCAN without spin–orbit coupling or phonons, as the bare bands' conductivity masses, averaged over each edge's carriers at 300 K", "program": "The DFT code and BoltzTraP2 26.3.1", "known_error": "We have no test on magnets or on bands as narrow as its electrons' and holes', whose masses depend strongly on the functional, and whose real carriers often hop as small polarons."}, "notes": ["The distance to the next band is the least at one k-point, among the states within 0.1 eV of the edge.", "A density-of-states mass is that of one band with both spins which would hold as many carriers.", "The moments are held in their order, which a real crystal may have lost at 300 K. Another order, even of nearly the same energy, can halve or double a heavy mass.", "Values are capped at 50 mₑ. A heavier mass is only rough, and the interpolation's noise can make it far too light.", "The remaining notes are on the crystal's structure and ground state.", "r²SCAN can choose the wrong magnetic order, or give one to a crystal that really has none."], "caution": "Some of these results are doubtful; see the notes after them.", "values": {"electron_mass_mₑ": "over 50", "electron_density_of_states_mass_mₑ": 12, "effective_density_of_conduction_states_at_300_K_per_cm3": 1.1e+21, "conduction_bottom_at": "H", "distance_to_the_next_conduction_band_of_its_spin_eV": 1.09, "distance_to_the_conduction_bottom_of_the_other_spin_eV": 0.91, "hole_mass_mₑ": 27, "hole_density_of_states_mass_mₑ": 7.6, "effective_density_of_valence_states_at_300_K_per_cm3": 5.2e+20, "valence_top_at": "Γ", "distance_to_the_next_valence_band_of_its_spin_eV": 1.1, "distance_to_the_valence_top_of_the_other_spin_eV": 1.1}, "structure": {"cell": {"a": 8.202}, "sites": [["Nb", "12e", 0.2404, 0, 0], ["F", "6b", 0, 0.5, 0.5], ["F", "24h", 0, 0.2514, 0.2514]], "relaxed_in": "r²SCAN", "starting_structure": "a measured one from the Crystallography Open Database"}, "ground_state": {"method": "r²SCAN", "program": "dft", "energy_above_hull_meV_per_atom": 0, "magnetic_order": "ferromagnetic", "kind_of_order_is_decided_in_this_method": false}, "notes_on_the_results": {"notes": ["Electrons, whose edge lies at H: 59 mₑ in all directions. Their density-of-states mass, that of one band with both spins which would hold as many carriers as all their valleys do, is 12.4 mₑ. At the edge's own wavevector, the next band of its spin lies 1.29 eV higher. Among the states within 0.1 eV of the edge, that vertical distance falls to about 1.09 eV. The other spin's edge lies about 0.91 eV higher.", "The gap of these bands, 0.32 eV, is well under HSE06's, 0.92, so their edges may be other states than the real ones, or have other shapes.", "The remaining notes are on the crystal's structure and ground state.", "In r²SCAN, a gap as narrow as this crystal's is often half the real one, or less."]}, "run_times": {"this_property": ["r²SCAN single point with band energies, 4 runs (21 atoms, 6×6×6 k-mesh, spin-polarised): from 9 s (bands at 16 k-points) to 49 s (bands at 320 k-points) on 16 vCPUs (AMD EPYC), summing to 1.8 min.", "BoltzTraP2, band interpolation and Boltzmann transport (21 atoms, 2 bands, 16 irreducible k-points): 2 s on 4 vCPUs (AMD EPYC).", "Together these used 28 vCPU-minutes."]}}